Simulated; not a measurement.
{"formula": "In2Se2S", "space_group": "I4_1md", "property": "spin–orbit splittings at the band edges", "method": {"name": "r²SCAN with spin–orbit coupling", "program": "dft", "known_error": "In our tests on 11 semiconductors with no atom heavier than tellurium, r²SCAN's split-off energies were typically 5% under the measured ones (in Carrier and Wei, arXiv:cond-mat/0403409), while its gaps are usually too narrow, and its spin splittings have had only one test against measurement (Sakano et al., arXiv:1205.3005)."}, "notes": ["The bands, and so the gap, were made self-consistent with spin–orbit coupling, with no atom moved.", "The remaining notes are on the crystal's structure and ground state.", "The gap in r²SCAN+rVV10 is typically 20 to 30% too narrow, by our tests."], "values": {"r²SCAN_gap_without_the_coupling_eV": 1.88, "r²SCAN_gap_with_the_coupling_eV": 1.82, "valence_top_at": "Γ", "conduction_bottom_at": "Γ", "valence_spin_splitting_meV": 0, "valence_spin_splitting_coefficient_α_eV_Å": "under 0.05", "conduction_spin_splitting_meV": 2, "conduction_spin_splitting_coefficient_α_eV_Å": 0.19}, "structure": {"cell": {"a": 7.421, "c": 11.953}, "sites": [["In", "8b", 0, 0.2388, 0], ["Se", "8b", 0, 0.24, 0.2171], ["S", "4a", 0, 0, 0.6297]], "relaxed_in": "r²SCAN+rVV10", "starting_structure": "a calculated one from the Alexandria database"}, "ground_state": {"method": "r²SCAN+rVV10", "program": "dft", "energy_above_hull_meV_per_atom": 86, "magnetic_order": "none"}, "notes_on_the_results": {"notes": ["Without the coupling, neither edge is a threefold level that lies clear of the other bands, so no split-off energy is given.", "Spins at the valence edge: the band's two branches lie within 1 meV of each other. Near Γ they have no splitting that is linear in k, or one with a coefficient under 0.05 eV Å.", "Spins at the conduction edge: the band's two branches lie 2.4 meV apart. The edge lies 0.006 Å⁻¹ from Γ, where time reversal makes them meet, and under 1 meV lower than the band there. Near Γ they part by 2αk, with a linear coefficient α of 0.19 eV Å across [0 0 1] and next to nothing along it. The spins circle round the point at right angles to k, in Rashba's pattern. Their component along any one axis makes up at most 50% of their squared length, with each direction of k weighted by its splitting squared. By the same measure, Rashba's pattern makes up 100%."]}, "run_times": {"this_property": ["r²SCAN single point, 2 runs (10 atoms): 10 s (3×3×3 k-mesh) and 12 s (5×5×5 k-mesh) on 4 vCPUs.", "r²SCAN single point with band energies, 3 runs (10 atoms, 3×3×3 k-mesh): from 10 s (bands at 8 k-points) to 29 s (bands at 42 k-points) on 4 vCPUs (AMD EPYC), summing to 49 s.", "r²SCAN+SOC single point with band energies (10 atoms, 3×3×3 k-mesh, with a search for the band edges over many further k-points): 1.8 min on 16 vCPUs (AMD EPYC).", "Together these used 33 vCPU-minutes."]}}